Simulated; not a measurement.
{"formula": "Mg4NiIn", "space_group": "Immm", "property": "orbital make-up of the electronic states", "method": {"name": "r²SCAN, with Löwdin's projections of the states", "program": "our DFT code", "known_error": "In our tests on 61 crystals, our DFT code and VASP agreed within 0.05 eV on a centre and 1 point on a share nine times in ten, but another choice of orbitals often changes a share by 10 to 60% of itself, and typically moves a centre by 0.1 eV, or by 0.3 for an early metal's d and 0.7 for a metal's p."}, "notes": ["Our DFT code projects the states on free atoms' orbitals, made orthogonal by Löwdin's method, and our own script averages over energy, so counts and shares are approximate.", "A shell's centre is the mean energy of the middle 80% of its filled states, over all its element's atoms, and its marks are the means around their 10% and 90% points. Its count includes its share of the bonds, so a formally empty shell has one too.", "Energies are from the Fermi level, and states are counted down to −12 eV, or −17 for In 5s and In 5p. A shell may have gaps between its marks, so its centre is a mean and needn't be a level. Weight in a distant band can pull a mark far out, and the centre too.", "Densities of states are of both spins, and are converged to about 5%, except beside narrow peaks and in dips. Those at the Fermi level are averaged over about 0.1 eV, so beside a steep edge they take in its tail.", "These states are calculated without spin–orbit coupling, which would split In 5p."], "caution": "Some of these results are doubtful; see the notes after them.", "values": {"filled_shells": {"Ni 3d": {"electrons_per_atom": 9.1, "centre_eV": -1.82, "lower_mark_eV": -2.8, "upper_mark_eV": -0.9}, "In 5s": {"electrons_per_atom": 1.7, "centre_eV": -5.71, "lower_mark_eV": -7.6, "upper_mark_eV": -2.2}, "In 5p": {"electrons_per_atom": 3.7, "centre_eV": -2.38, "lower_mark_eV": -4.8, "upper_mark_eV": -0.5}}, "states_at_the_fermi_level_per_eV_per_atom": 0.29, "mean_states_per_eV_per_atom_in_ranges_from_the_fermi_level": {"−1.5 to 0 eV": 0.66, "−0.3 to 0 eV": 0.28, "0 to 0.3 eV": 0.33, "0 to 1.5 eV": 0.38}, "shares_at_the_fermi_level_percent": {"In 5p": 32, "Ni 3d": 16, "In 5s": 4, "the rest": 48}, "states_at_the_fermi_level_per_eV_per_atom_of_its_element": {"Ni 3d": 0.28, "In 5s": 0.066, "In 5p": 0.55}}, "structure": {"cell": {"a": 5.093, "b": 7.013, "c": 13.54}, "sites": [["Mg", "4g", 0, 0.2921, 0], ["Mg", "4i", 0, 0, 0.1686], ["Mg", "8l", 0, 0.252, 0.3742], ["Ni", "4e", 0.278, 0, 0], ["In", "4j", 0.5, 0, 0.3107]], "relaxed_in": "r²SCAN", "starting_structure": "a calculated one from the Alexandria database"}, "ground_state": {"method": "r²SCAN", "program": "our DFT code", "energy_above_hull_meV_per_atom": 0, "magnetic_order": "none"}, "notes_on_the_results": {"notes": ["Within 1.5 eV of the Fermi level the density of states, per eV and atom and averaged over about 0.1 eV, is highest (1.47) at the lower end of that range. Within 1.5 eV of the Fermi level it is lowest (0.27) at −0.30 eV.", "The rest of the states lies in shells that aren't named, such as most elements' outer s, or in no orbital, as between the atoms. At the Fermi level it is so large that the named shells are a poor description. Most metals' empty p shells aren't projected on, so their neighbours' counts and shares take in part of that weight."]}, "run_times": {"this_property": ["Our DFT code, r²SCAN single point with density of states (12 atoms, 8×8×8 k-mesh, 14×14×14 k-mesh for the density of states): 57 s on 16 vCPUs (AMD EPYC)."]}}